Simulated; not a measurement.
{"material": "amorphous Ta₀.₈Sc₀.₂O₂.₃ on 4H-SiC", "family": "amorphous insulators on GaN and silicon carbide", "design": {"channel": "4H-SiC", "host": "Ta", "guest": "Sc", "share": 0.2, "nitrogen": 0}, "what": "one periodic stack of amorphous Ta₀.₈Sc₀.₂O₂.₃ and 4H-SiC(0001), with two interfaces", "formula": "Sc6Ta24C120H24O81Si120", "method": "Quenched from the melt with the learned potential PET-MAD, and partly relaxed in r²SCAN with the channel's inner planes held. The barriers use this stack's line-up, HSE06 edges for the channel, and dielectric-dependent PBE0 edges for the vibrating glass. The channel is two mirrored halves, whose backs are capped with hydrogen and face each other across a gap.", "check_against_measurements": {"summary": "Barriers for holes were compared with 18 photoemission values from three groups, mostly of simple oxides on GaN. A change of insulator within one group's values was 0.63 eV off, against 1.03 eV for predicting no change, but among the metal oxides alone it was hardly better than predicting no change. Barriers for electrons failed the same check (1.6 eV off, no better than no change), and oxynitrides, the interface's own dipole and the other properties are unchecked.", "properties": {"barrier for holes": {"bar": "missed, with an error in a change of 0.63 eV, where 0.5 was allowed and predicting no change gives 1.03", "least_change_taken_as_resolved": "0.65 eV"}}, "failed": {"barrier for electrons": "an error in a change of 1.63 eV, against a bar of 0.50 and 1.60 for predicting no change"}}, "known_limit": "Against 12 measured cases on GaN and SiC, ten of this method's conduction edges were within about 0.8 eV, as often high as low. MgO's was about 3 eV too low, and that of an oxide of Al and Ti 1.5 eV too high. So a change in the barrier for electrons between insulators was no better than predicting none.", "caveats": ["By our own rule, a cell is partly crystallised if its cations' strongest Bragg peak is over half a perfect crystal's. Glassy ones have 0.15 to 0.4 of it, and some lie between.", "The hybrid's gaps of these glasses can miss those of real films by about 2 eV either way. Silica's is 9.9 eV against a measured 8.9 (Afanas'ev and Stesmans, 2000), and MgO's barriers on GaN are 2.3 eV for holes and 0.1 for electrons, against a measured 1.2 and 2.8 (Supardan and colleagues, 2019)."], "quench_ps": 13.8, "partly_crystallised": false, "strongest_bragg_peak_of_the_cations": 0.362, "barriers_ev": {"electrons": 0.651, "holes": 1.93}, "r2scan_gap_at_one_k_point_ev": 2.367, "largest_force_left_ev_angstrom": 0.559, "structure_from_learned_potential": {"lattice_angstrom": [[9.228, 5.328, 0.0], [-9.228, 5.328, 0.0], [0.0, 0.0, 45.799]], "sites_fractional": [["Si", 0.9987, 0.4986, 0.5973], ["Si", 0.1661, 0.8315, 0.5988], ["Si", 0.9973, 0.9959, 0.5989], ["Si", 0.165, 0.3317, 0.5994], ["Si", 0.3341, 0.667, 0.5991], ["Si", 0.3323, 0.1648, 0.599], ["Si", 0.4999, 0.505, 0.5994], ["Si", 0.667, 0.8328, 0.5993], ["Si", 0.4997, 0.0034, 0.599], ["Si", 0.6676, 0.3335, 0.5982], ["Si", 0.8317, 0.6666, 0.5965], ["Si", 0.8348, 0.1676, 0.5964], ["C", 0.1665, 0.665, 0.5849], ["C", 0.3324, 0.9994, 0.5847], ["C", 0.1651, 0.1641, 0.5856], ["C", 0.3313, 0.499, 0.5851], ["C", 0.501, 0.8356, 0.5857], ["C", 0.5001, 0.3348, 0.5862], ["C", 0.6659, 0.6679, 0.5839], ["C", 0.833, 0.9993, 0.5849], ["C", 0.667, 0.1675, 0.5843], ["C", 0.8324, 0.4993, 0.5842], ["C", 0.0003, 0.8333, 0.5843], ["C", 0.0007, 0.3339, 0.5839], ["Si", 0.1669, 0.6663, 0.5436], ["Si", 0.333, 0.9998, 0.5437], ["Si", 0.1663, 0.166, 0.5439], ["Si", 0.3328, 0.4998, 0.5439], ["Si", 0.5002, 0.8337, 0.544], ["Si", 0.4999, 0.3337, 0.544], ["Si", 0.6661, 0.6669, 0.5433], ["Si", 0.8331, 0.9994, 0.5435], ["Si", 0.6664, 0.1666, 0.5432], ["Si", 0.8328, 0.4996, 0.5431], ["Si", 0.0004, 0.8339, 0.5433], ["Si", 0.0006, 0.3338, 0.5431], ["C", 0.1667, 0.5, 0.5298], ["C", 0.3333, 0.8333, 0.5298], ["C", 0.1667, 1.0, 0.5298], ["C", 0.3333, 0.3333, 0.5298], ["C", 0.5, 0.6667, 0.5298], ["C", 0.5, 0.1667, 0.5298], ["C", 0.6667, 0.5, 0.5298], ["C", 0.8333, 0.8333, 0.5298], ["C", 0.6667, 1.0, 0.5298], ["C", 0.8333, 0.3333, 0.5298], ["C", 0.0, 0.6667, 0.5298], ["C", 0.0, 0.1667, 0.5298], ["Si", 0.1667, 0.5, 0.4884], ["Si", 0.3333, 0.8333, 0.4884], ["Si", 0.1667, 1.0, 0.4884], ["Si", 0.3333, 0.3333, 0.4884], ["Si", 0.5, 0.6667, 0.4884], ["Si", 0.5, 0.1667, 0.4884], ["Si", 0.6667, 0.5, 0.4884], ["Si", 0.8333, 0.8333, 0.4884], ["Si", 0.6667, 1.0, 0.4884], ["Si", 0.8333, 0.3333, 0.4884], ["Si", 0.0, 0.6667, 0.4884], ["Si", 0.0, 0.1667, 0.4884], ["C", 0.1667, 0.6667, 0.4746], ["C", 0.3333, 0.0, 0.4746], ["C", 0.1667, 0.1667, 0.4746], ["C", 0.3333, 0.5, 0.4746], ["C", 0.5, 0.8333, 0.4746], ["C", 0.5, 0.3333, 0.4746], ["C", 0.6667, 0.6667, 0.4746], ["C", 0.8333, 0.0, 0.4746], ["C", 0.6667, 0.1667, 0.4746], ["C", 0.8333, 0.5, 0.4746], ["C", 0.0, 0.8333, 0.4746], ["C", 0.0, 0.3333, 0.4746], ["Si", 0.1667, 0.6667, 0.4334], ["Si", 0.3333, 0.0, 0.4334], ["Si", 0.1667, 0.1667, 0.4334], ["Si", 0.3333, 0.5, 0.4334], ["Si", 0.5, 0.8333, 0.4334], ["Si", 0.5, 0.3333, 0.4334], ["Si", 0.6667, 0.6667, 0.4334], ["Si", 0.8333, 0.0, 0.4334], ["Si", 0.6667, 0.1667, 0.4334], ["Si", 0.8333, 0.5, 0.4334], ["Si", 0.0, 0.8333, 0.4334], ["Si", 0.0, 0.3333, 0.4334], ["C", 1.0, 0.5, 0.4198], ["C", 0.1667, 0.8333, 0.4198], ["C", 0.0, 0.0, 0.4198], ["C", 0.1667, 0.3333, 0.4198], ["C", 0.3333, 0.6667, 0.4198], ["C", 0.3333, 0.1667, 0.4198], ["C", 0.5, 0.5, 0.4198], ["C", 0.6667, 0.8333, 0.4198], ["C", 0.5, 1.0, 0.4198], ["C", 0.6667, 0.3333, 0.4198], ["C", 0.8333, 0.6667, 0.4198], ["C", 0.8333, 0.1667, 0.4198], ["Si", 1.0, 0.5, 0.3785], ["Si", 0.1667, 0.8333, 0.3785], ["Si", 0.0, 0.0, 0.3785], ["Si", 0.1667, 0.3333, 0.3785], ["Si", 0.3333, 0.6667, 0.3785], ["Si", 0.3333, 0.1667, 0.3785], ["Si", 0.5, 0.5, 0.3785], ["Si", 0.6667, 0.8333, 0.3785], ["Si", 0.5, 1.0, 0.3785], ["Si", 0.6667, 0.3333, 0.3785], ["Si", 0.8333, 0.6667, 0.3785], ["Si", 0.8333, 0.1667, 0.3785], ["C", 0.1667, 0.6667, 0.3647], ["C", 0.3333, 0.0, 0.3647], ["C", 0.1667, 0.1667, 0.3647], ["C", 0.3333, 0.5, 0.3647], ["C", 0.5, 0.8333, 0.3647], ["C", 0.5, 0.3333, 0.3647], ["C", 0.6667, 0.6667, 0.3647], ["C", 0.8333, 0.0, 0.3647], ["C", 0.6667, 0.1667, 0.3647], ["C", 0.8333, 0.5, 0.3647], ["C", 0.0, 0.8333, 0.3647], ["C", 0.0, 0.3333, 0.3647], ["H", 0.1667, 0.6667, 0.3413], ["H", 0.3333, 0.0, 0.3413], ["H", 0.1667, 0.1667, 0.3413], ["H", 0.3333, 0.5, 0.3413], ["H", 0.5, 0.8333, 0.3413], ["H", 0.5, 0.3333, 0.3413], ["H", 0.6667, 0.6667, 0.3413], ["H", 0.8333, 0.0, 0.3413], ["H", 0.6667, 0.1667, 0.3413], ["H", 0.8333, 0.5, 0.3413], ["H", 0.0, 0.8333, 0.3413], ["H", 0.0, 0.3333, 0.3413], ["Si", 1.0, 0.5065, 0.9998], ["Si", 0.1684, 0.8399, 0.0001], ["Si", 0.9972, 0.0034, 0.9992], ["Si", 0.1623, 0.3409, 0.0005], ["Si", 0.3346, 0.6709, 0.9991], ["Si", 0.3323, 0.1699, 0.0023], ["Si", 0.4974, 0.4993, 0.0005], ["Si", 0.6682, 0.8405, 0.0006], ["Si", 0.4966, 0.0022, 0.9987], ["Si", 0.6719, 0.3437, 0.998], ["Si", 0.833, 0.669, 0.9999], ["Si", 0.8312, 0.172, 0.0016], ["C", 0.1676, 0.6713, 0.013], ["C", 0.3341, 0.0033, 0.0146], ["C", 0.1636, 0.1711, 0.013], ["C", 0.3325, 0.5033, 0.0137], ["C", 0.5004, 0.8385, 0.0133], ["C", 0.5022, 0.3358, 0.0139], ["C", 0.6654, 0.6703, 0.0129], ["C", 0.834, 0.0052, 0.0143], ["C", 0.6631, 0.1704, 0.0122], ["C", 0.8348, 0.5051, 0.0142], ["C", 0.9996, 0.838, 0.0129], ["C", 0.9962, 0.3383, 0.0145], ["Si", 0.1668, 0.6674, 0.0546], ["Si", 0.334, 0.0002, 0.0553], ["Si", 0.1656, 0.1673, 0.0548], ["Si", 0.3332, 0.5006, 0.0549], ["Si", 0.4999, 0.8345, 0.0547], ["Si", 0.5011, 0.3338, 0.055], ["Si", 0.6663, 0.6672, 0.0547], ["Si", 0.8337, 0.0008, 0.0553], ["Si", 0.6655, 0.1674, 0.0544], ["Si", 0.8336, 0.5007, 0.055], ["Si", 1.0, 0.8341, 0.0546], ["Si", 0.9992, 0.3344, 0.0553], ["C", 0.1667, 0.5, 0.0686], ["C", 0.3333, 0.8333, 0.0686], ["C", 0.1667, 1.0, 0.0686], ["C", 0.3333, 0.3333, 0.0686], ["C", 0.5, 0.6667, 0.0686], ["C", 0.5, 0.1667, 0.0686], ["C", 0.6667, 0.5, 0.0686], ["C", 0.8333, 0.8333, 0.0686], ["C", 0.6667, 1.0, 0.0686], ["C", 0.8333, 0.3333, 0.0686], ["C", 0.0, 0.6667, 0.0686], ["C", 0.0, 0.1667, 0.0686], ["Si", 0.1667, 0.5, 0.11], ["Si", 0.3333, 0.8333, 0.11], ["Si", 0.1667, 1.0, 0.11], ["Si", 0.3333, 0.3333, 0.11], ["Si", 0.5, 0.6667, 0.11], ["Si", 0.5, 0.1667, 0.11], ["Si", 0.6667, 0.5, 0.11], ["Si", 0.8333, 0.8333, 0.11], ["Si", 0.6667, 1.0, 0.11], ["Si", 0.8333, 0.3333, 0.11], ["Si", 0.0, 0.6667, 0.11], ["Si", 0.0, 0.1667, 0.11], ["C", 0.1667, 0.6667, 0.1237], ["C", 0.3333, 0.0, 0.1237], ["C", 0.1667, 0.1667, 0.1237], ["C", 0.3333, 0.5, 0.1237], ["C", 0.5, 0.8333, 0.1237], ["C", 0.5, 0.3333, 0.1237], ["C", 0.6667, 0.6667, 0.1237], ["C", 0.8333, 0.0, 0.1237], ["C", 0.6667, 0.1667, 0.1237], ["C", 0.8333, 0.5, 0.1237], ["C", 0.0, 0.8333, 0.1237], ["C", 0.0, 0.3333, 0.1237], ["Si", 0.1667, 0.6667, 0.1649], ["Si", 0.3333, 0.0, 0.1649], ["Si", 0.1667, 0.1667, 0.1649], ["Si", 0.3333, 0.5, 0.1649], ["Si", 0.5, 0.8333, 0.1649], ["Si", 0.5, 0.3333, 0.1649], ["Si", 0.6667, 0.6667, 0.1649], ["Si", 0.8333, 0.0, 0.1649], ["Si", 0.6667, 0.1667, 0.1649], ["Si", 0.8333, 0.5, 0.1649], ["Si", 0.0, 0.8333, 0.1649], ["Si", 0.0, 0.3333, 0.1649], ["C", 1.0, 0.5, 0.1786], ["C", 0.1667, 0.8333, 0.1786], ["C", 0.0, 0.0, 0.1786], ["C", 0.1667, 0.3333, 0.1786], ["C", 0.3333, 0.6667, 0.1786], ["C", 0.3333, 0.1667, 0.1786], ["C", 0.5, 0.5, 0.1786], ["C", 0.6667, 0.8333, 0.1786], ["C", 0.5, 1.0, 0.1786], ["C", 0.6667, 0.3333, 0.1786], ["C", 0.8333, 0.6667, 0.1786], ["C", 0.8333, 0.1667, 0.1786], ["Si", 1.0, 0.5, 0.2199], ["Si", 0.1667, 0.8333, 0.2199], ["Si", 0.0, 0.0, 0.2199], ["Si", 0.1667, 0.3333, 0.2199], ["Si", 0.3333, 0.6667, 0.2199], ["Si", 0.3333, 0.1667, 0.2199], ["Si", 0.5, 0.5, 0.2199], ["Si", 0.6667, 0.8333, 0.2199], ["Si", 0.5, 1.0, 0.2199], ["Si", 0.6667, 0.3333, 0.2199], ["Si", 0.8333, 0.6667, 0.2199], ["Si", 0.8333, 0.1667, 0.2199], ["C", 0.1667, 0.6667, 0.2337], ["C", 0.3333, 0.0, 0.2337], ["C", 0.1667, 0.1667, 0.2337], ["C", 0.3333, 0.5, 0.2337], ["C", 0.5, 0.8333, 0.2337], ["C", 0.5, 0.3333, 0.2337], ["C", 0.6667, 0.6667, 0.2337], ["C", 0.8333, 0.0, 0.2337], ["C", 0.6667, 0.1667, 0.2337], ["C", 0.8333, 0.5, 0.2337], ["C", 0.0, 0.8333, 0.2337], ["C", 0.0, 0.3333, 0.2337], ["H", 0.1667, 0.6667, 0.257], ["H", 0.3333, 0.0, 0.257], ["H", 0.1667, 0.1667, 0.257], ["H", 0.3333, 0.5, 0.257], ["H", 0.5, 0.8333, 0.257], ["H", 0.5, 0.3333, 0.257], ["H", 0.6667, 0.6667, 0.257], ["H", 0.8333, 0.0, 0.257], ["H", 0.6667, 0.1667, 0.257], ["H", 0.8333, 0.5, 0.257], ["H", 0.0, 0.8333, 0.257], ["H", 0.0, 0.3333, 0.257], ["O", 0.4698, 0.2998, 0.6859], ["Ta", 0.7055, 0.7641, 0.8255], ["O", 0.6557, 0.1972, 0.6832], ["O", 0.485, 0.9642, 0.8345], ["O", 0.6807, 0.866, 0.9647], ["O", 0.1632, 0.4096, 0.7312], ["O", 0.5464, 0.0286, 0.7303], ["O", 0.3466, 0.673, 0.6348], ["O", 0.9762, 0.0025, 0.9627], ["O", 0.3645, 0.5084, 0.6842], ["O", 0.9361, 0.7139, 0.9115], ["Ta", 0.8465, 0.0399, 0.9399], ["O", 0.1998, 0.88, 0.8541], ["Ta", 0.2776, 0.2133, 0.7807], ["O", 0.3893, 0.7369, 0.7482], ["O", 0.251, 0.4671, 0.8507], ["Ta", 0.5516, 0.2717, 0.8779], ["O", 0.5813, 0.7121, 0.7917], ["O", 0.4206, 0.7906, 0.8962], ["O", 0.9331, 0.4639, 0.6866], ["O", 0.4886, 0.4747, 0.9655], ["O", 0.7044, 0.5918, 0.8287], ["Ta", 0.86, 0.5376, 0.8316], ["O", 0.5833, 0.7619, 0.8544], ["O", 0.2177, 0.8673, 0.7381], ["O", 0.9591, 0.4322, 0.8209], ["O", 0.9566, 0.7387, 0.6828], ["Ta", 0.9506, 0.9778, 0.7325], ["O", 0.9349, 0.9688, 0.6909], ["O", 0.3462, 0.6782, 0.964], ["Sc", 0.0376, 0.1622, 0.6632], ["O", 0.2084, 0.9388, 0.9094], ["O", 0.177, 0.2133, 0.695], ["O", 0.0978, 0.0587, 0.8738], ["O", 0.6583, 0.457, 0.9097], ["O", 0.1478, 0.3151, 0.6344], ["O", 0.3462, 0.9811, 0.6869], ["O", 0.0147, 0.2233, 0.8514], ["O", 0.4964, 0.6037, 0.918], ["O", 0.3381, 0.1582, 0.6349], ["Sc", 0.1815, 0.2775, 0.8844], ["O", 0.9793, 0.9815, 0.6353], ["O", 0.4018, 0.1642, 0.8525], ["O", 0.3802, 0.4089, 0.79], ["O", 0.161, 0.8186, 0.6338], ["Sc", 0.4046, 0.6017, 0.8795], ["O", 0.9354, 0.8146, 0.75], ["O", 0.672, 0.8252, 0.6351], ["O", 0.9699, 0.6496, 0.8609], ["O", 0.4613, 0.5247, 0.7369], ["Ta", 0.0518, 0.8477, 0.8801], ["Ta", 0.4135, 0.5913, 0.7696], ["O", 0.7082, 0.944, 0.911], ["Ta", 0.4563, 0.1347, 0.6636], ["Ta", 0.1197, 0.4024, 0.8198], ["O", 0.6027, 0.1349, 0.8866], ["Ta", 0.8455, 0.7978, 0.663], ["O", 0.7051, 0.3739, 0.8514], ["O", 0.8316, 0.9619, 0.8115], ["O", 0.0986, 0.1054, 0.7545], ["O", 0.8272, 0.1695, 0.9649], ["Ta", 0.0775, 0.7664, 0.7686], ["O", 0.4737, 0.8088, 0.6877], ["O", 0.9813, 0.4873, 0.6337], ["Sc", 0.503, 0.7784, 0.9353], ["O", 0.6796, 0.3264, 0.6349], ["O", 0.1006, 0.2359, 0.8007], ["O", 0.1546, 0.046, 0.813], ["O", 0.1861, 0.6602, 0.7014], ["O", 0.195, 0.4851, 0.9055], ["O", 0.7995, 0.0188, 0.7372], ["O", 0.5025, 0.0293, 0.6343], ["O", 0.2364, 0.5422, 0.7923], ["O", 0.6958, 0.3702, 0.963], ["Ta", 0.008, 0.0572, 0.8339], ["O", 0.8885, 0.2006, 0.6863], ["O", 0.8464, 0.3148, 0.7369], ["O", 0.9997, 0.5102, 0.9635], ["O", 0.4509, 0.2099, 0.9187], ["O", 0.2248, 0.846, 0.796], ["Ta", 0.0544, 0.4003, 0.9329], ["O", 0.2518, 0.2846, 0.9253], ["Ta", 0.8298, 0.3157, 0.6582], ["Ta", 0.827, 0.5324, 0.9334], ["O", 0.4173, 0.3943, 0.8819], ["O", 0.5025, 0.5307, 0.6341], ["O", 0.1867, 0.8663, 0.9648], ["O", 0.4792, 0.9949, 0.9613], ["O", 0.8456, 0.1811, 0.6326], ["Ta", 0.4472, 0.4013, 0.9264], ["O", 0.4025, 0.1468, 0.7936], ["O", 0.9775, 0.2049, 0.9165], ["O", 0.8325, 0.671, 0.6319], ["O", 0.8326, 0.6596, 0.9646], ["O", 0.897, 0.8532, 0.8516], ["Ta", 0.3386, 0.9991, 0.8246], ["O", 0.6697, 0.7018, 0.6823], ["O", 0.9076, 0.4286, 0.9145], ["O", 0.0499, 0.5879, 0.7555], ["O", 0.9302, 0.6612, 0.798], ["Sc", 0.5725, 0.9461, 0.8731], ["Ta", 0.0499, 0.4829, 0.723], ["Ta", 0.7402, 0.1424, 0.7182], ["O", 0.3234, 0.1582, 0.9667], ["Ta", 0.3707, 0.8485, 0.7181], ["O", 0.141, 0.3591, 0.966], ["Ta", 0.3315, 0.0243, 0.9409], ["Ta", 0.4877, 0.6678, 0.6623], ["O", 0.3573, 0.2495, 0.7429], ["Ta", 0.3569, 0.3531, 0.7084], ["Sc", 0.08, 0.673, 0.6646]]}, "structure_after_r2scan": {"lattice_angstrom": [[9.228, 5.328, 0.0], [-9.228, 5.328, 0.0], [0.0, 0.0, 45.799]], "sites_fractional": [["Si", 0.002, 0.4982, 0.5976], ["Si", 0.168, 0.8286, 0.5995], ["Si", 0.9999, 0.9959, 0.5984], ["Si", 0.1687, 0.3297, 0.5985], ["Si", 0.3363, 0.6622, 0.5983], ["Si", 0.3355, 0.161, 0.5995], ["Si", 0.5019, 0.4989, 0.5976], ["Si", 0.6682, 0.8303, 0.5985], ["Si", 0.5016, 0.9989, 0.5983], ["Si", 0.6681, 0.3307, 0.5981], ["Si", 0.8362, 0.6666, 0.5983], ["Si", 0.8375, 0.1672, 0.5976], ["C", 0.1691, 0.6635, 0.5852], ["C", 0.3338, 0.9958, 0.5849], ["C", 0.1687, 0.1622, 0.5855], ["C", 0.3342, 0.4963, 0.5841], ["C", 0.5021, 0.8321, 0.5854], ["C", 0.5013, 0.3302, 0.5855], ["C", 0.6697, 0.6655, 0.5842], ["C", 0.8342, 0.9988, 0.585], ["C", 0.6693, 0.1656, 0.5846], ["C", 0.8342, 0.4987, 0.5852], ["C", 0.0025, 0.8315, 0.5849], ["C", 0.0029, 0.333, 0.5843], ["Si", 0.1672, 0.666, 0.5437], ["Si", 0.3328, 0.999, 0.5437], ["Si", 0.1673, 0.1655, 0.5438], ["Si", 0.333, 0.4992, 0.5434], ["Si", 0.5004, 0.8332, 0.5437], ["Si", 0.5, 0.3325, 0.5437], ["Si", 0.6674, 0.6667, 0.5433], ["Si", 0.8332, 0.9997, 0.5435], ["Si", 0.6671, 0.1665, 0.5434], ["Si", 0.8331, 0.4998, 0.5435], ["Si", 0.0006, 0.8333, 0.5436], ["Si", 0.0008, 0.3336, 0.5433], ["C", 0.1667, 0.5, 0.5298], ["C", 0.3333, 0.8333, 0.5298], ["C", 0.1667, 1.0, 0.5298], ["C", 0.3333, 0.3333, 0.5298], ["C", 0.5, 0.6667, 0.5298], ["C", 0.5, 0.1667, 0.5298], ["C", 0.6667, 0.5, 0.5298], ["C", 0.8333, 0.8333, 0.5298], ["C", 0.6667, 1.0, 0.5298], ["C", 0.8333, 0.3333, 0.5298], ["C", 0.0, 0.6667, 0.5298], ["C", 0.0, 0.1667, 0.5298], ["Si", 0.1667, 0.5, 0.4884], ["Si", 0.3333, 0.8333, 0.4884], ["Si", 0.1667, 1.0, 0.4884], ["Si", 0.3333, 0.3333, 0.4884], ["Si", 0.5, 0.6667, 0.4884], ["Si", 0.5, 0.1667, 0.4884], ["Si", 0.6667, 0.5, 0.4884], ["Si", 0.8333, 0.8333, 0.4884], ["Si", 0.6667, 1.0, 0.4884], ["Si", 0.8333, 0.3333, 0.4884], ["Si", 0.0, 0.6667, 0.4884], ["Si", 0.0, 0.1667, 0.4884], ["C", 0.1667, 0.6667, 0.4746], ["C", 0.3333, 0.0, 0.4746], ["C", 0.1667, 0.1667, 0.4746], ["C", 0.3333, 0.5, 0.4746], ["C", 0.5, 0.8333, 0.4746], ["C", 0.5, 0.3333, 0.4746], ["C", 0.6667, 0.6667, 0.4746], ["C", 0.8333, 0.0, 0.4746], ["C", 0.6667, 0.1667, 0.4746], ["C", 0.8333, 0.5, 0.4746], ["C", 0.0, 0.8333, 0.4746], ["C", 0.0, 0.3333, 0.4746], ["Si", 0.1667, 0.6667, 0.4334], ["Si", 0.3333, 0.0, 0.4334], ["Si", 0.1667, 0.1667, 0.4334], ["Si", 0.3333, 0.5, 0.4334], ["Si", 0.5, 0.8333, 0.4334], ["Si", 0.5, 0.3333, 0.4334], ["Si", 0.6667, 0.6667, 0.4334], ["Si", 0.8333, 0.0, 0.4334], ["Si", 0.6667, 0.1667, 0.4334], ["Si", 0.8333, 0.5, 0.4334], ["Si", 0.0, 0.8333, 0.4334], ["Si", 0.0, 0.3333, 0.4334], ["C", 1.0, 0.5, 0.4198], ["C", 0.1667, 0.8333, 0.4198], ["C", 0.0, 0.0, 0.4198], ["C", 0.1667, 0.3333, 0.4198], ["C", 0.3333, 0.6667, 0.4198], ["C", 0.3333, 0.1667, 0.4198], ["C", 0.5, 0.5, 0.4198], ["C", 0.6667, 0.8333, 0.4198], ["C", 0.5, 1.0, 0.4198], ["C", 0.6667, 0.3333, 0.4198], ["C", 0.8333, 0.6667, 0.4198], ["C", 0.8333, 0.1667, 0.4198], ["Si", 1.0, 0.5, 0.3785], ["Si", 0.1667, 0.8333, 0.3785], ["Si", 0.0, 0.0, 0.3785], ["Si", 0.1667, 0.3333, 0.3785], ["Si", 0.3333, 0.6667, 0.3785], ["Si", 0.3333, 0.1667, 0.3785], ["Si", 0.5, 0.5, 0.3785], ["Si", 0.6667, 0.8333, 0.3785], ["Si", 0.5, 1.0, 0.3785], ["Si", 0.6667, 0.3333, 0.3785], ["Si", 0.8333, 0.6667, 0.3785], ["Si", 0.8333, 0.1667, 0.3785], ["C", 0.1667, 0.6667, 0.3647], ["C", 0.3333, 0.0, 0.3647], ["C", 0.1667, 0.1667, 0.3647], ["C", 0.3333, 0.5, 0.3647], ["C", 0.5, 0.8333, 0.3647], ["C", 0.5, 0.3333, 0.3647], ["C", 0.6667, 0.6667, 0.3647], ["C", 0.8333, 0.0, 0.3647], ["C", 0.6667, 0.1667, 0.3647], ["C", 0.8333, 0.5, 0.3647], ["C", 0.0, 0.8333, 0.3647], ["C", 0.0, 0.3333, 0.3647], ["H", 0.1667, 0.6667, 0.3413], ["H", 0.3333, 0.0, 0.3413], ["H", 0.1667, 0.1667, 0.3413], ["H", 0.3333, 0.5, 0.3413], ["H", 0.5, 0.8333, 0.3413], ["H", 0.5, 0.3333, 0.3413], ["H", 0.6667, 0.6667, 0.3413], ["H", 0.8333, 0.0, 0.3413], ["H", 0.6667, 0.1667, 0.3413], ["H", 0.8333, 0.5, 0.3413], ["H", 0.0, 0.8333, 0.3413], ["H", 0.0, 0.3333, 0.3413], ["Si", 0.9985, 0.5023, 0.9997], ["Si", 0.1663, 0.8355, 0.0004], ["Si", 0.9964, 0.9989, 0.9994], ["Si", 0.1617, 0.3371, 0.0004], ["Si", 0.3337, 0.6669, 0.999], ["Si", 0.3316, 0.1658, 0.0019], ["Si", 0.4946, 0.4938, 0.9997], ["Si", 0.6662, 0.8361, 0.001], ["Si", 0.4951, 0.998, 0.9989], ["Si", 0.6697, 0.3387, 0.9984], ["Si", 0.8314, 0.6644, 0.9995], ["Si", 0.8303, 0.1679, 0.0012], ["C", 0.1665, 0.6676, 0.0128], ["C", 0.3326, 0.9997, 0.0147], ["C", 0.1633, 0.1678, 0.0127], ["C", 0.3316, 0.4998, 0.0136], ["C", 0.499, 0.8348, 0.0134], ["C", 0.5005, 0.3321, 0.0138], ["C", 0.6636, 0.6657, 0.0124], ["C", 0.833, 0.0018, 0.0142], ["C", 0.6626, 0.1666, 0.0121], ["C", 0.8335, 0.5013, 0.0141], ["C", 0.9976, 0.8336, 0.013], ["C", 0.9953, 0.3344, 0.0142], ["Si", 0.1666, 0.6667, 0.0545], ["Si", 0.3338, 0.9997, 0.0553], ["Si", 0.1656, 0.1667, 0.0547], ["Si", 0.3331, 0.5, 0.0547], ["Si", 0.4995, 0.8337, 0.0547], ["Si", 0.5006, 0.3331, 0.0549], ["Si", 0.6659, 0.6661, 0.0544], ["Si", 0.8335, 0.0004, 0.0552], ["Si", 0.6653, 0.1666, 0.0544], ["Si", 0.8335, 0.5001, 0.0549], ["Si", 0.9994, 0.8332, 0.0546], ["Si", 0.9989, 0.3337, 0.0552], ["C", 0.1667, 0.5, 0.0686], ["C", 0.3333, 0.8333, 0.0686], ["C", 0.1667, 1.0, 0.0686], ["C", 0.3333, 0.3333, 0.0686], ["C", 0.5, 0.6667, 0.0686], ["C", 0.5, 0.1667, 0.0686], ["C", 0.6667, 0.5, 0.0686], ["C", 0.8333, 0.8333, 0.0686], ["C", 0.6667, 1.0, 0.0686], ["C", 0.8333, 0.3333, 0.0686], ["C", 0.0, 0.6667, 0.0686], ["C", 0.0, 0.1667, 0.0686], ["Si", 0.1667, 0.5, 0.11], ["Si", 0.3333, 0.8333, 0.11], ["Si", 0.1667, 1.0, 0.11], ["Si", 0.3333, 0.3333, 0.11], ["Si", 0.5, 0.6667, 0.11], ["Si", 0.5, 0.1667, 0.11], ["Si", 0.6667, 0.5, 0.11], ["Si", 0.8333, 0.8333, 0.11], ["Si", 0.6667, 1.0, 0.11], ["Si", 0.8333, 0.3333, 0.11], ["Si", 0.0, 0.6667, 0.11], ["Si", 0.0, 0.1667, 0.11], ["C", 0.1667, 0.6667, 0.1237], ["C", 0.3333, 0.0, 0.1237], ["C", 0.1667, 0.1667, 0.1237], ["C", 0.3333, 0.5, 0.1237], ["C", 0.5, 0.8333, 0.1237], ["C", 0.5, 0.3333, 0.1237], ["C", 0.6667, 0.6667, 0.1237], ["C", 0.8333, 0.0, 0.1237], ["C", 0.6667, 0.1667, 0.1237], ["C", 0.8333, 0.5, 0.1237], ["C", 0.0, 0.8333, 0.1237], ["C", 0.0, 0.3333, 0.1237], ["Si", 0.1667, 0.6667, 0.1649], ["Si", 0.3333, 0.0, 0.1649], ["Si", 0.1667, 0.1667, 0.1649], ["Si", 0.3333, 0.5, 0.1649], ["Si", 0.5, 0.8333, 0.1649], ["Si", 0.5, 0.3333, 0.1649], ["Si", 0.6667, 0.6667, 0.1649], ["Si", 0.8333, 0.0, 0.1649], ["Si", 0.6667, 0.1667, 0.1649], ["Si", 0.8333, 0.5, 0.1649], ["Si", 0.0, 0.8333, 0.1649], ["Si", 0.0, 0.3333, 0.1649], ["C", 1.0, 0.5, 0.1786], ["C", 0.1667, 0.8333, 0.1786], ["C", 0.0, 0.0, 0.1786], ["C", 0.1667, 0.3333, 0.1786], ["C", 0.3333, 0.6667, 0.1786], ["C", 0.3333, 0.1667, 0.1786], ["C", 0.5, 0.5, 0.1786], ["C", 0.6667, 0.8333, 0.1786], ["C", 0.5, 1.0, 0.1786], ["C", 0.6667, 0.3333, 0.1786], ["C", 0.8333, 0.6667, 0.1786], ["C", 0.8333, 0.1667, 0.1786], ["Si", 1.0, 0.5, 0.2199], ["Si", 0.1667, 0.8333, 0.2199], ["Si", 0.0, 0.0, 0.2199], ["Si", 0.1667, 0.3333, 0.2199], ["Si", 0.3333, 0.6667, 0.2199], ["Si", 0.3333, 0.1667, 0.2199], ["Si", 0.5, 0.5, 0.2199], ["Si", 0.6667, 0.8333, 0.2199], ["Si", 0.5, 1.0, 0.2199], ["Si", 0.6667, 0.3333, 0.2199], ["Si", 0.8333, 0.6667, 0.2199], ["Si", 0.8333, 0.1667, 0.2199], ["C", 0.1667, 0.6667, 0.2337], ["C", 0.3333, 0.0, 0.2337], ["C", 0.1667, 0.1667, 0.2337], ["C", 0.3333, 0.5, 0.2337], ["C", 0.5, 0.8333, 0.2337], ["C", 0.5, 0.3333, 0.2337], ["C", 0.6667, 0.6667, 0.2337], ["C", 0.8333, 0.0, 0.2337], ["C", 0.6667, 0.1667, 0.2337], ["C", 0.8333, 0.5, 0.2337], ["C", 0.0, 0.8333, 0.2337], ["C", 0.0, 0.3333, 0.2337], ["H", 0.1667, 0.6667, 0.257], ["H", 0.3333, 0.0, 0.257], ["H", 0.1667, 0.1667, 0.257], ["H", 0.3333, 0.5, 0.257], ["H", 0.5, 0.8333, 0.257], ["H", 0.5, 0.3333, 0.257], ["H", 0.6667, 0.6667, 0.257], ["H", 0.8333, 0.0, 0.257], ["H", 0.6667, 0.1667, 0.257], ["H", 0.8333, 0.5, 0.257], ["H", 0.0, 0.8333, 0.257], ["H", 0.0, 0.3333, 0.257], ["O", 0.4599, 0.2754, 0.6878], ["Ta", 0.6999, 0.7423, 0.8247], ["O", 0.6717, 0.1749, 0.6814], ["O", 0.4812, 0.9308, 0.8344], ["O", 0.6781, 0.8605, 0.9649], ["O", 0.1721, 0.3865, 0.728], ["O", 0.58, 0.9908, 0.7262], ["O", 0.3489, 0.6538, 0.6337], ["O", 0.9755, 0.9938, 0.9629], ["O", 0.3392, 0.4558, 0.6813], ["O", 0.9307, 0.6952, 0.9107], ["Ta", 0.8423, 0.0248, 0.9405], ["O", 0.1983, 0.8528, 0.8542], ["Ta", 0.2748, 0.1811, 0.7818], ["O", 0.394, 0.7072, 0.7459], ["O", 0.2424, 0.4657, 0.8482], ["Ta", 0.5572, 0.2439, 0.8783], ["O", 0.569, 0.6846, 0.7918], ["O", 0.421, 0.778, 0.8963], ["O", 0.9013, 0.4773, 0.6872], ["O", 0.4828, 0.4642, 0.9647], ["O", 0.7102, 0.5759, 0.8252], ["Ta", 0.8598, 0.5163, 0.8301], ["O", 0.5803, 0.7354, 0.8548], ["O", 0.2324, 0.8384, 0.7363], ["O", 0.9515, 0.4023, 0.82], ["O", 0.9719, 0.808, 0.6864], ["Ta", 0.9946, 0.964, 0.7237], ["O", 0.864, 0.9837, 0.6853], ["O", 0.3467, 0.6719, 0.9639], ["Sc", 0.0417, 0.165, 0.6616], ["O", 0.205, 0.9185, 0.9093], ["O", 0.1468, 0.1392, 0.6994], ["O", 0.0907, 0.0348, 0.874], ["O", 0.651, 0.4384, 0.9094], ["O", 0.1587, 0.3136, 0.6336], ["O", 0.3662, 0.97, 0.6871], ["O", 0.0182, 0.2051, 0.8504], ["O", 0.4909, 0.5868, 0.9172], ["O", 0.3483, 0.151, 0.6354], ["Sc", 0.1708, 0.2555, 0.886], ["O", 0.9824, 0.9869, 0.6346], ["O", 0.4073, 0.1347, 0.8534], ["O", 0.3791, 0.381, 0.7889], ["O", 0.161, 0.8121, 0.6347], ["Sc", 0.3913, 0.5824, 0.8791], ["O", 0.9561, 0.7903, 0.7443], ["O", 0.6727, 0.8181, 0.6345], ["O", 0.9662, 0.6272, 0.8598], ["O", 0.4568, 0.491, 0.7352], ["Ta", 0.0491, 0.826, 0.8795], ["Ta", 0.4075, 0.5602, 0.7685], ["O", 0.71, 0.9248, 0.9107], ["Ta", 0.471, 0.1242, 0.6634], ["Ta", 0.1126, 0.3761, 0.8185], ["O", 0.621, 0.1187, 0.8862], ["Ta", 0.8233, 0.8097, 0.6618], ["O", 0.7028, 0.3593, 0.8511], ["O", 0.8263, 0.9406, 0.8125], ["O", 0.1089, 0.0537, 0.7555], ["O", 0.8289, 0.1639, 0.9643], ["Ta", 0.0783, 0.7334, 0.7649], ["O", 0.4619, 0.7681, 0.6858], ["O", 0.9849, 0.4919, 0.6342], ["Sc", 0.5027, 0.7615, 0.935], ["O", 0.6756, 0.3215, 0.6352], ["O", 0.1032, 0.2067, 0.8005], ["O", 0.1569, 0.0197, 0.8148], ["O", 0.1749, 0.6311, 0.6968], ["O", 0.187, 0.4652, 0.9055], ["O", 0.8561, 0.0142, 0.7371], ["O", 0.506, 0.016, 0.6338], ["O", 0.227, 0.5074, 0.7885], ["O", 0.6903, 0.3601, 0.9631], ["Ta", 0.0076, 0.0345, 0.8337], ["O", 0.9514, 0.2689, 0.6858], ["O", 0.8507, 0.2756, 0.7345], ["O", 0.9947, 0.501, 0.9632], ["O", 0.4469, 0.1908, 0.917], ["O", 0.226, 0.8217, 0.7942], ["Ta", 0.0459, 0.3841, 0.9331], ["O", 0.2464, 0.2599, 0.9259], ["Ta", 0.8346, 0.3295, 0.6585], ["Ta", 0.8202, 0.5171, 0.9337], ["O", 0.3956, 0.3802, 0.8819], ["O", 0.5053, 0.5104, 0.6327], ["O", 0.1814, 0.858, 0.965], ["O", 0.4766, 0.988, 0.9616], ["O", 0.8535, 0.1857, 0.6339], ["Ta", 0.442, 0.3853, 0.9255], ["O", 0.4042, 0.1209, 0.7947], ["O", 0.9739, 0.1897, 0.9166], ["O", 0.8468, 0.6791, 0.6347], ["O", 0.8295, 0.6509, 0.9641], ["O", 0.8955, 0.8302, 0.8512], ["Ta", 0.3347, 0.9652, 0.8241], ["O", 0.6555, 0.674, 0.6805], ["O", 0.8987, 0.4116, 0.9147], ["O", 0.0428, 0.5535, 0.7501], ["O", 0.9383, 0.6337, 0.7956], ["Sc", 0.5772, 0.9229, 0.8727], ["Ta", 0.0487, 0.4498, 0.7172], ["Ta", 0.7738, 0.1076, 0.7142], ["O", 0.3273, 0.1513, 0.9663], ["Ta", 0.3872, 0.8291, 0.7164], ["O", 0.1419, 0.3527, 0.9655], ["Ta", 0.3267, 0.0105, 0.9411], ["Ta", 0.4672, 0.6214, 0.6614], ["O", 0.3553, 0.2202, 0.7435], ["Ta", 0.3415, 0.3191, 0.7105], ["Sc", 0.0556, 0.6817, 0.6665]]}, "definitions": "The barrier for holes is the channel's valence edge less the insulator's, and that for electrons is the insulator's conduction edge less the channel's. By our own rule, the glass's valence edge passes over one filled level for every 20 anions, which in oxides usually puts it 0.2 to 0.7 eV under the highest, and with nitrogen can put it further. Its conduction edge passes over up to as many empty levels that are spread over fewer than ten atoms.", "run_times": ["r²SCAN and HSE06 on the channel's crystal (8 atoms): 8 s on 16 vCPUs (Intel Xeon).", "melt, quench and vibrations of the glass with PET-MAD, 6 runs (99 atoms): 1,970 to 3,091 s each on 4 vCPUs (AMD EPYC).", "r²SCAN relaxation of the glass in the DFT code, 6 runs (99 atoms): 125 to 1,124 s each on 16 vCPUs (AMD EPYC, Intel Xeon).", "levels of the glass in the DFT code, once with HSE06 and twice with dielectric-dependent PBE0, 6 runs (99 atoms): 198 to 1,037 s each on 16 vCPUs (AMD EPYC, Intel Xeon).", "melt and quench of the insulator on the channel with PET-MAD, 10 runs (279 atoms): 1,355 to 2,240 s each on 16 vCPUs (AMD EPYC).", "r²SCAN relaxation of the stack in the DFT code, 10 runs (375 atoms): 198 to 651 s each on 16 vCPUs (AMD EPYC, Intel Xeon)."]}